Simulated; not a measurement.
{"step": "SiH2I2* → SiHI2* + H*", "covered_by": "O*, 12 in the cell, or 12.3 a nm²", "face": "CsCl-type RuSi(110)", "about": "Part of a network of reactions for the thermal atomic layer deposition of RuSi on itself. The slab was cut from the crystal at rev-vdW-DF2's lattice (a = 2.931 Å), and is 6.3 Å thick, with its lowest 50% of atoms held and Ru and Si outermost. In rev-vdW-DF2 it had the lowest surface energy of 8 endings of 5 low-index faces that aren't polar, each in its smallest cell, at chemical potentials midway between those of the film's equilibria with its two neighbouring solids. In rev-vdW-DF2's tests of this slab with Cl, CO and an adatom, a finer k-mesh than the energies' moved an energy of adsorption by up to 0.03 eV (1.5%), a wider cell (where the site was the same) by 0.02 eV (1.1%), and more held layers by 0.04 eV (2.2%), where the percentages are of those energies' mean size. The film is taken to be this form of the crystal, though it may grow in another, or be amorphous.", "method": "Plane-wave PAW DFT in our DFT code. rev-vdW-DF2 made the structures and vibrations, from starts that learned potentials proposed, and r²SCAN+rVV10, optB88-vdW and RPBE are single points on those structures. optB88-vdW is close kin to rev-vdW-DF2, so their agreement shows little. RPBE has no dispersion, so it binds large fragments too weakly, to the slab and to each other. A star marks what is adsorbed. Energies are electronic, with no zero-point energy unless they say so. PET-MAD ran with D3 dispersion. The slab is Ru32Si32, with its lowest 32 atoms held, in a cell of 0.97 nm² by 25 Å, with a dipole correction. Its k-mesh is 2×2 shifted for structures and 3×3 for energies, which are extrapolated from a Gaussian smearing of 0.2 eV. Each energy had a search for lower electronic states. rev-vdW-DF2's also tested for a magnet, and the other methods have spin only where it found one. In a bond or a structure the slab's atoms are marked (s) and the layer's (l), and z is from the slab's highest atom under the layer alone. Atoms count as bonded within 1.22 times the sum of their covalent radii plus 0.1 Å, and hollows of different stacking aren't told apart. Wavenumbers are with the slab held still, so by the reduced mass the stretch of a bond to one of its atoms is too low, by up to about half where that atom is much the lighter. The layer is held still too, so the stretch of a heavy atom's bond to one of its light atoms can be several times too low. The layer's copies are spectators, and whatever the equation names is added to them. Every structure has that same count, which stay whole on the slab but are arranged anew, and its energy is taken against the layer alone, as its own search arranged it, which needn't be the lowest way. What is added can squeeze the spectators into the rest of a small cell, which can cost more than on a wide face at this coverage. Only a metal atom that is added, bare or in a complex, may bond to spectators, and not if one of its ligands is their like. Any other bond to one counts as another species, and so as another step. Whether such a layer would form, or last at a process's temperature, isn't tested here. Each reactant and product is at its lowest found, in a cell of its own with the whole layer. But SiH2I2* was sought by landing the free molecule, so a lower form may lie behind a barrier. A path may pass through such a form, and the values still count from the given one.", "the_layer_alone_in_rev-vdW-DF2": {"copies_by_their_bonds": {"O to 2 Si": 6, "O to 2 Ru and 1 Si": 4, "O to 1 Ru and 2 Si": 2}, "it_rebuilds_the_face": "It moves atoms of the slab by up to about 1.5 Å."}, "search": "The learned potential PET-MAD began 18 scans and 40 guesses with the bonds half made, tried tops in 112 further arrangements of the spectators, and refined the lowest. DFT tried 2 of its lowest paths, and a lower one may exist. Moves between sites, of the spectators too, are taken to be faster than the step.", "known_errors": ["Against 15 barriers of small molecules on Ru, Rh, Ir and NiAl, derived from measurements (three are those of functionals that match molecular beams, one of them RPBE), the mean absolute error was 0.41 eV (46% of the mean size) in rev-vdW-DF2, 0.50 (55%) in r²SCAN+rVV10, 0.35 (39%) in optB88-vdW and 0.16 (18%) in RPBE. On average rev-vdW-DF2 put the 7 from the gas 0.56 eV (77%) too low, the 5 splittings on the surface 0.29 eV (31%) too low and the 3 recombinations 0.28 eV (22%) too high. In rev-vdW-DF2, 29 differences between them of over 0.2 eV (0.87 on average) were 58% off, and 86% had the right sign. So rev-vdW-DF2 missed our pass mark (0.2 eV and 25%, with differences under 50% off and 85% right in sign). RPBE met it. Trends between faces are barely tested. No measured case had a halogen, a precursor or a large ligand, or was on Mo or a silicide.", "That check is of clean faces. Among spectators only two values were checked, water's binding among O on Ru and CO's barrier to burning among O on Rh (with 0.44 of a layer, against the measured 0.5), and the mean absolute error was 0.18 eV (20% of the mean size) in rev-vdW-DF2, 0.33 (37%) in r²SCAN+rVV10, 0.18 (21%) in optB88-vdW and 0.27 (30%) in RPBE. These are too few for a pass.", "A lower arrangement may exist. A fragment that is no step's reactant has seldom had such a start.", "Of 161 random states and tops on covered faces, a search twice as long from another seed found one lower by over 0.1 eV for 29 (18%), by 1.12 eV at most, and only a higher one for 25. It found one for 1 of the 2 that had none.", "In 14 random cases with no spin in the narrower cells, VASP's r²SCAN+rVV10 gave the saddles' heights over their two ends within 0.008 eV of this program's on average (1.0% of their mean size), and 0.04 eV at worst."], "outcome": "The top is a saddle that was converged on DFT's forces, with a negative curvature along its mode. DFT relaxations from its two sides gave the structures before and after it. Those could stop at 0.05 eV/Å, so either may be a shelf and no true minimum.", "top_above_the_reactants_eV": {"covered": {"rev-vdW-DF2": 0.94, "r²SCAN+rVV10": 1.05, "optB88-vdW": 0.96, "RPBE": 1.3, "range": "0.36 eV, 34% of their mean size (0.11 eV without RPBE)"}, "clean": {"rev-vdW-DF2": 0.24, "r²SCAN+rVV10": 0.28, "optB88-vdW": 0.27, "RPBE": 0.31}}, "top_above_the_free_molecule_eV": {"covered": {"rev-vdW-DF2": 0.34, "r²SCAN+rVV10": 0.37, "optB88-vdW": 0.19, "RPBE": 1.64, "range": "1.45 eV, 228% of their mean size (0.18 eV without RPBE)", "signs": "agree"}, "clean": {"rev-vdW-DF2": -1.64, "r²SCAN+rVV10": -1.81, "optB88-vdW": -1.46, "RPBE": -0.49}}, "top_above_the_products_eV": {"covered": {"rev-vdW-DF2": 0.96, "r²SCAN+rVV10": 1.09, "optB88-vdW": 0.8, "RPBE": 0.75, "range": "0.34 eV, 38% of their mean size (0.29 eV without RPBE)"}, "clean": {"rev-vdW-DF2": 0.75, "r²SCAN+rVV10": 0.71, "optB88-vdW": 0.81, "RPBE": 0.53}}, "reaction_energy_eV": {"covered": {"rev-vdW-DF2": -0.02, "r²SCAN+rVV10": -0.04, "optB88-vdW": 0.17, "RPBE": 0.55, "range": "0.59 eV, 303% of their mean size (0.21 eV without RPBE)", "signs": "differ"}, "clean": {"rev-vdW-DF2": -0.5, "r²SCAN+rVV10": -0.43, "optB88-vdW": -0.54, "RPBE": -0.22}}, "rise_of_the_top_from_the_clean_face_eV": {"rev-vdW-DF2": 1.98, "r²SCAN+rVV10": 2.18, "optB88-vdW": 1.65, "RPBE": 2.13, "range": "0.53 eV, 27% of their mean size (0.53 eV without RPBE)", "signs": "agree"}, "rates": {"about": "By transition-state theory, at kT/h over the highest in free energy of the top and the two sides, with no tunnelling, diffusion or count of equivalent paths. Where two fragments meet, a constant is per site, and is to be multiplied by both coverages. The adsorbate's atoms vibrate harmonically on a rigid slab, with imaginary modes and those under 50 cm⁻¹ raised to that, which understates the entropy of what is loosely bound. They leave out the layer's own vibrations and the entropy of its arrangements.", "°C": [200, 300, 400], "forward": {"rev-vdW-DF2_zero_point_change_to_the_top_eV": -0.06, "rev-vdW-DF2_prefactor_over_the_top_at_300_°C_per_s": "1.3e+12", "log10_rate_constant_per_s": {"rev-vdW-DF2": [2.8, 4.4, 5.6], "r²SCAN+rVV10": [1.6, 3.5, 4.8], "optB88-vdW": [2.5, 4.2, 5.4], "RPBE": [-1.1, 1.2, 2.9], "range": [3.9, 3.2, 2.7], "range_without_RPBE": [1.2, 0.9, 0.8]}}, "backward": {"rev-vdW-DF2_zero_point_change_to_the_top_eV": -0.06, "rev-vdW-DF2_prefactor_over_the_top_at_300_°C_per_s": "8.7e+12", "log10_rate_constant_per_s": {"rev-vdW-DF2": [3.3, 5.0, 6.2], "r²SCAN+rVV10": [1.9, 3.9, 5.2], "optB88-vdW": [5.0, 6.4, 7.4], "RPBE": [5.5, 6.8, 7.8], "range": [3.6, 2.9, 2.6], "range_without_RPBE": [3.1, 2.5, 2.2]}}, "from_the_gas": {"about": "Of an ideal gas that is trapped at every collision, and then either leaves or takes this step, on 15 sites a nm². It assumes a free way to where the path begins, which may be a ready hole in the layer, so the real chance may be orders of magnitude lower.", "collisions_per_site_and_s_at_10_Pa": [4800.0, 4400.0, 4000.0], "log10_chance_per_collision_if_the_way_in_is_free": {"rev-vdW-DF2": [-8.3, -7.5, -7.0], "r²SCAN+rVV10": [-8.7, -7.9, -7.3], "optB88-vdW": [-6.7, -6.3, -5.9], "RPBE": [-22.2, -19.0, -16.8], "range": [15.5, 12.7, 10.9], "range_without_RPBE": [2.0, 1.6, 1.4]}}}, "in_rev-vdW-DF2": {"apart": {"SiH2I2*": "it lies clear of the slab", "H*": "H to 2 Ru", "SiHI2*": "Si to 1 Ru and 1 Si; I to 1 Ru"}, "along_the_path": {"before": {"eV_against_the_top_on_the_structures_mesh": -0.97, "parting_Si2–H4_Å": 1.49, "bonded": "it lies clear of the slab"}, "top": {"eV_against_the_top_on_the_structures_mesh": 0.0, "parting_Si2–H4_Å": 1.84, "bonded": "Si to 1 Si; H to 1 Ru and 1 Si"}, "after": {"eV_against_the_top_on_the_structures_mesh": -0.55, "parting_Si2–H4_Å": 2.49, "bonded": "Si to 1 Si; H to 1 Ru and 1 Si"}}, "at_the_top": {"bonds_to_the_slab_Å": {"Si2–Si(s)": [2.85], "H4–Ru(s)": [1.75], "H4–Si(s)": [1.81]}, "own_bonds_Å": {"I1–Si2": 2.47, "Si2–H3": 1.49, "Si2–H4": 1.84, "Si2–I5": 2.47}, "bader_charge_e": -0.14, "bader_charges_e": {"I1": -0.43, "Si2": 1.63, "H3": -0.58, "H4": -0.36, "I5": -0.39}, "work_function_eV": {"the_layer_alone": 5.44, "with_it": 5.29}, "wavenumbers_cm-1": "117i 23 26 40 49 63 98 305 364 574 673 737 838 1173 2128", "to_the_nearest_spectators_Å": ["H4–O(l) 2.53", "Si2–O(l) 2.86", "H3–O(l) 3.14"], "structure_Å": "I1 0.00 0.00 2.32; Si2 -1.32 -2.02 1.79; H3 -0.51 -3.20 2.24; H4 -0.60 -2.25 0.11; I5 -3.37 -2.11 3.16; Si(s) -2.06 -2.60 -0.89; Ru(s) 0.27 -2.62 -1.36; O(l) 0.50 -4.46 -0.43; O(l) -2.61 -3.94 0.11; O(l) 2.36 -3.89 1.18"}}, "notes": ["SiH2I2* is bound differently on the clean face (Si to 2 Ru; H to 1 Ru (×2)), so the two faces' values are of unlike states.", "On the clean face, the saddle's mode hardly changes the reacting Si–H distance, so it's mainly another motion, such as a turn, a slide or an approach to the slab.", "The two faces' tops are bound in unlike ways, so their difference includes a change of path.", "In RPBE the reactant lies above the free molecule at this structure, so barriers and rates from that state mean little there."], "doubts": ["Some of these results are doubtful; see the notes after them."], "notes_on_the_results": {"doubts": ["SiH2I2*, with the layer, moves an atom of the slab by about 2.08 Å, so it doesn't simply lie on the face as that was cut.", "On PET-MAD 31 of 112 starts of SiH2I2* broke up, so it may split where it reaches the slab, as most of those starts put it in a ready hole in the layer. Its state is only the lowest that stayed whole.", "On PET-MAD 80 of 112 starts of SiH2I2* on the clean face broke up, so it may split as it lands. Its state is only the lowest that stayed whole.", "H*, with the layer, moves an atom of the slab by about 1.58 Å, so it doesn't simply lie on the face as that was cut.", "In rev-vdW-DF2 2 of 4 starts of H* didn't stay as they were. The lowest of those moved an atom of the surface by 2.2 Å, 0.19 eV above the given state.", "SiHI2*, with the layer, moves an atom of the slab by about 2.08 Å, so it doesn't simply lie on the face as that was cut.", "The top, with the layer, moves an atom of the slab by about 2.06 Å, so it doesn't simply lie on the face as that was cut.", "The top is taken against the reactant's rearranged layer too."]}, "run_times": ["a search for a fragment's layers with the learned potential PET-MAD (84 atoms): 2,364 s on 16 vCPUs (AMD EPYC).", "anneals by molecular dynamics, and relaxations with a learned potential, and not DFT (76 atoms): 105 s on one shared H100.", "relaxations with a learned potential, and not DFT (76 atoms): 3 s on one shared H100.", "rev-vdW-DF2 relaxation of a slab in our DFT code, 4 runs (76 atoms): 57 to 119 s each on 16 vCPUs (AMD EPYC).", "rev-vdW-DF2 single point on a slab in our DFT code, with a search for lower electronic states, 6 runs (76 to 81 atoms): 23 to 358 s each on 16 vCPUs (AMD EPYC, Intel Xeon).", "a search for a fragment's poses with the learned potential PET-MAD (69 atoms): 579 s on 16 vCPUs (Intel Xeon).", "a search for a step's saddles with the learned potential PET-MAD, 2 runs (69 to 81 atoms): 486 to 1,608 s each on 16 vCPUs (AMD EPYC).", "a search for a fragment's poses among spectators with the learned potential PET-MAD (81 atoms): 636 s on 16 vCPUs (AMD EPYC).", "rev-vdW-DF2 search for a saddle and its ends in our DFT code, with the learned potential PET-MAD choosing the steps (81 atoms): 825 s on 16 vCPUs (AMD EPYC).", "r²SCAN+rVV10 single point on a slab in our DFT code, with a search for lower electronic states, 3 runs (76 to 81 atoms): 94 to 174 s each on 16 vCPUs (AMD EPYC, Intel Xeon).", "optB88-vdW single point on a slab in our DFT code, with a search for lower electronic states, 3 runs (76 to 81 atoms): 31 to 57 s each on 16 vCPUs (AMD EPYC, Intel Xeon).", "RPBE single point on a slab in our DFT code, with a search for lower electronic states, 3 runs (76 to 81 atoms): 26 to 39 s each on 16 vCPUs (AMD EPYC).", "rev-vdW-DF2 force constants of an adsorbate by finite differences in our DFT code (81 atoms): 297 s on 16 vCPUs (AMD EPYC)."]}